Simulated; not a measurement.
{"property": "how strain changes a hop's barrier", "host": "zircon-type HfSiO4", "formula": "HfSiO4", "defect": "an interstitial Ru", "symbol": "Ru_i", "method": "Plane-wave PAW DFT, in a supercell of 180 sites with one k-point away from Γ, Gaussian smearing of 0.01 eV and no symmetry, at 0 K and without vibrations, dispersion or spin–orbit coupling. The starts are the lowest form and the highest saddle of the lowest path for long-range travel that a search with elastic bands had found in r²SCAN, without strain and with an older build. r²SCAN relaxed the atoms to 0.005 eV/Å without strain, and to 0.01 at each strain of the series. The saddle, to twice those forces, came from a minimum-mode search that tested its curvature and order once but not its ends, and was mostly followed by relaxations across that mode and our own Newton steps along it. HSE06 and PBEsol each moved the atoms again, without strain. Each method has its own lattice and elastic constants, and its cutoff's middle is 570 eV in r²SCAN, 510 eV in HSE06 and 510 eV in PBEsol. Each relaxed cell was searched for lower electronic states, with an open shell's net spin held. A strained one starts from the unstrained structure and magnetic order, so another form may come lower under strain. Dipoles come from the stress less the perfect supercell's, averaged over the defect's own symmetry. Charged formation energies have Kumagai and Oba's correction, with r²SCAN's static permittivity and its slope in the strain. Their dipoles take the band edge's own slope, in place of the program's estimated offset. A barrier is a plain difference of energies.", "known_error": "This kind missed its check against measurements. The main methods missed five measured migration volumes, all small, by 93% of their mean size on average. Only one was in a host with a gap, germanium, where r²SCAN has the right sign but over twice the size. No saddle's anisotropy was checked. A migration volume can depend on the supercell's size, mostly in oxides and Ge. In r²SCAN a larger supercell changed 13 of 77 migration volumes by over 10% and 0.5 Å³, with a median of 19% among those. Ten of them were among the 32 in oxides, and two among the five in Ge.", "definitions": "Strain and stress are positive in tension. The conventional cell's a lies along x and its b in the plane of x and y, and tensors are listed as xx, yy, zz, yz, xz and xy. The elastic dipole is minus the formation energy's slope in the strain, with the atoms' chemical potentials fixed. The relaxation volume is that energy's slope in the pressure, where 1 Å³ is 6.24 meV/GPa. It's the crystal's change of volume at a fixed number of sites. An atom's listed neighbours are only its nearest, and may leave out bonds that are over about a tenth longer. A charged defect's values depend on where its electrons go, and have the Fermi level tied to the valence band's top unless they name the conduction band. Where a strain splits either edge, dipoles and slopes take its mean. The barrier is the saddle's energy over the lowest form's, which needn't lie beside it, and leaves out the defect's formation. The migration dipole is the saddle's less the mean over the lowest form's orientations, and a positive migration volume means that pressure raises the barrier. Under biaxial strain the crystal is a film on the named plane with a free face, and under uniaxial stress a bar along the named direction with free sides, both by linear elasticity. Slopes are for the printed orientation under each equivalent plane or direction. The series takes at each sign the one that lowers the energy most, as if the defect could turn, and does so for the form and the saddle separately, so it gives the easiest copy of this hop, which needn't be enough for long-range travel. The barrier's slopes hold only while a strain splits the lowest form's orientations by less than kT.", "notes": ["By the search, a change of spin on the way could lower the barrier.", "This charge needn't be the stable one at a given Fermi level.", "Without strain, one such path runs only along one line, or any equivalent one, and the search found none as low that spreads further.", "All the methods share a supercell and k-point that needn't have the host's symmetry. Where an unpaired electron has nearly equal orbitals to choose from, that can pick one or turn the dipole.", "In r²SCAN the program doubted the state or energy of the saddle (changed_orbitals).", "In r²SCAN the search for lower electronic states lowered the saddle by 0.23 eV, and the values are for that lower state."], "host_crystal": {"space_group": "I4_1/amd", "a_b_c_Å": {"r²SCAN": [6.581, 6.581, 5.971], "HSE06": [6.591, 6.591, 5.958], "PBEsol": [6.582, 6.582, 5.965]}, "volume_per_atom_Å3": {"r²SCAN": 10.78, "HSE06": 10.78, "PBEsol": 10.77}, "bulk_modulus_GPa": {"r²SCAN": 235, "HSE06": 231, "PBEsol": 226}, "elastic_constants_in_r²SCAN_GPa": {"C11": 448, "C12": 69, "C13": 156, "C33": 501, "C44": 117, "C66": 53}, "band_gap_eV": {"r²SCAN": 5.99, "HSE06": 7.24, "PBEsol": 5.37}, "gap_under_pressure_meV_per_GPa": {"r²SCAN": 24.8, "HSE06": 24.6, "PBEsol": 22.8}}, "lowest_form": {"charge": 2, "net_spin_μB": 0, "structure_in_r²SCAN": {"point_group_within_0.1_Å": "2", "in_words": "One Ru lies between the sites, with 6 O at 2.04 to 2.13 Å, 2 Si at 2.54 to 2.55 Å and 2 Hf at 2.71 Å. The host's other largest moves are O by 0.36 Å, O by 0.35 Å, O by 0.31 Å and O by 0.31 Å.", "nearest_atoms_Å": ["Ru 0.00 0.00 0.00", "O -2.00 -0.31 -0.29", "O 2.00 -0.31 0.29", "O 0.39 1.69 -1.19", "O -0.40 1.69 1.19", "O 0.39 -1.43 -1.53", "O -0.39 -1.43 1.53", "Si -1.82 -1.62 0.73", "Si 1.82 -1.62 -0.74", "Hf -1.79 1.87 -0.81", "Hf 1.78 1.87 0.81"]}, "Bader_charges_and_volumes_in_r²SCAN": "Ru +1.01 e and 11.9 Å³; the perfect host's Hf +2.81 e and 9.4 Å³; the perfect host's O -1.53 e and 13.1 Å³; the perfect host's Si +3.32 e and 2.8 Å³", "elastic_dipole_eV": {"r²SCAN": [21.1, 9.0, 11.1, 0.0, -2.0, 0.0], "HSE06": [20.5, 8.4, 11.1, 0.0, -1.9, 0.0], "PBEsol": [18.9, 7.6, 10.7, 0.0, -2.1, 0.0]}, "relaxation_volume_Å3": {"r²SCAN": 9.6, "HSE06": 9.5, "PBEsol": 9.0}, "relaxation_volume_with_the_Fermi_level_at_the_conduction_band_Å3": {"r²SCAN": 17.6, "HSE06": 17.4, "PBEsol": 16.3}}, "saddle": {"charge": 2, "net_spin_μB": 2, "structure_in_r²SCAN": {"point_group_within_0.04_Å": "2", "in_words": "One Ru lies between the sites, with 2 O at 1.98 Å, 4 O at 2.23 to 2.27 Å, 1 Hf at 2.52 Å and 1 Si at 2.72 Å. The host's other largest moves are Hf by 0.43 Å, O by 0.33 Å and O by 0.33 Å. The largest moments, in μB, are 1.52 on Ru.", "nearest_atoms_Å": ["Ru 0.00 0.00 0.00", "O -1.76 -0.77 -0.46", "O 0.77 1.76 0.46", "O 1.88 -0.63 -1.03", "O 0.62 -1.88 1.03", "O -0.29 1.39 -1.77", "O -1.39 0.29 1.77", "Hf -1.78 1.78 0.00", "Si 1.92 -1.93 0.00"]}, "Bader_charges_and_volumes_in_r²SCAN": "Ru +1.08 e and 12.3 Å³", "elastic_dipole_eV": {"r²SCAN": [27.6, 27.6, 9.9, 2.7, 2.7, 2.1], "HSE06": [27.9, 27.9, 9.7, 2.8, 2.8, 2.2], "PBEsol": [24.8, 24.8, 9.3, 2.6, 2.6, 1.6]}, "relaxation_volume_Å3": {"r²SCAN": 16.0, "HSE06": 16.6, "PBEsol": 15.0}, "relaxation_volume_with_the_Fermi_level_at_the_conduction_band_Å3": {"r²SCAN": 24.0, "HSE06": 24.5, "PBEsol": 22.4}}, "hop": {"largest_moves_between_its_ends": "Ru by (-0.2, 0.3, 0.8) Å", "barrier_eV": {"r²SCAN": 2.12, "HSE06": 2.21, "PBEsol": 2.32}, "migration_dipole_eV": {"r²SCAN": [12.5, 12.5, -1.2, 2.7, 2.7, 2.1], "HSE06": [13.5, 13.5, -1.4, 2.8, 2.8, 2.2], "PBEsol": [11.5, 11.5, -1.4, 2.6, 2.6, 1.6]}, "migration_volume_Å3": {"r²SCAN": 6.4, "HSE06": 7.1, "PBEsol": 6.1}, "slopes_of_the_barrier": {"meV_per_%_of_biaxial_strain": {"(0 0 1)": {"r²SCAN": -258, "HSE06": -278, "PBEsol": -239}}, "meV_per_%_of_strain_under_uniaxial_stress": {"[1 0 0], [0 1 0]": {"r²SCAN": -122, "HSE06": -132, "PBEsol": -113}}}, "classical_rates_with_an_assumed_prefactor_of_1e13_per_s": {"at_400_°C": {"log10_of_hops_per_s": {"r²SCAN": -2.8, "HSE06": -3.5, "PBEsol": -4.4}, "factor_at_1_GPa_of_pressure": {"r²SCAN": 0.5, "HSE06": 0.47, "PBEsol": 0.52}, "range_of_the_methods_in_decades": 1.5}}}, "agreement_of_the_methods": "Each of the defect's volumes and slopes has 3 methods. Of the 7 that aren't close to zero, they agree on every sign, and their range is a median 10% of the largest size.", "series_in_r²SCAN": {"hydrostatic_pressure": {"volume_change_%": [-1.5, 0.0, 1.5], "pressure_GPa": [3.67, 0.0, -3.39], "lowest_form": {"mean_distance_from_Ru_to_its_6_nearest_O_Å": [2.088, 2.093, 2.098]}, "saddle": {"mean_distance_from_Ru_to_its_2_nearest_O_Å": [1.977, 1.975, 1.975]}, "barrier_eV": [2.253, 2.116, 1.971]}, "biaxial_strain_on_(0 0 1)": {"strain_%": [-2.0, -1.0, 0.0, 1.0, 2.0], "stress_GPa": [-9.27, -4.41, 0.0, 3.98, 7.53], "volume_change_per_unit_strain": 1.38, "lowest_form": {"mean_distance_from_Ru_to_its_6_nearest_O_Å": [2.08, 2.086, 2.093, 2.1, 2.107]}, "saddle": {"mean_distance_from_Ru_to_its_2_nearest_O_Å": [1.979, 1.977, 1.975, 1.974, 1.974]}, "barrier_eV": [2.594, 2.365, 2.116, 1.849, 1.566]}, "uniaxial_stress_along_[1 0 0]_unless_another_is_named": {"strain_%": [-1.0, 0.0, 1.0], "stress_GPa": [-4.13, 0.0, 3.83], "volume_change_per_unit_strain": 0.65, "lowest_form": {"direction": ["[0 1 0]", null, "[1 0 0]"], "mean_distance_from_Ru_to_its_6_nearest_O_Å": [2.09, 2.093, 2.096]}, "saddle": {"mean_distance_from_Ru_to_its_2_nearest_O_Å": [1.976, 1.975, 1.975]}, "barrier_eV": [2.288, 2.116, 2.042]}}, "run_times": ["r²SCAN relaxation and search for lower states of the perfect supercell, in the DFT code (180 atoms): 201 s on 16 vCPUs (AMD EPYC).", "r²SCAN relaxation and search for lower states, in the DFT code (181 atoms): 528 s on 16 vCPUs (AMD EPYC 9755).", "r²SCAN relaxations and searches for lower states under strain of the perfect supercell, in the DFT code, 4 runs (180 atoms): 239 to 641 s each on 16 vCPUs (AMD EPYC).", "r²SCAN relaxations and searches for lower states under strain, in the DFT code (181 atoms): 3,913 s on 16 vCPUs (Intel Xeon 6975P-C).", "r²SCAN saddle search and search for lower states, in the DFT code (181 atoms): 5,079 s on 16 vCPUs (AMD EPYC 9755).", "r²SCAN saddle searches and searches for lower states under strain, in the DFT code (181 atoms): 14,350 s on 16 vCPUs (Intel Xeon 6975P-C).", "HSE06 relaxation and search for lower states of the perfect supercell, in the DFT code (180 atoms): 38 s on one H200.", "HSE06 relaxation and search for lower states, in the DFT code (181 atoms): 48 s on one H100.", "HSE06 saddle search and search for lower states, in the DFT code (181 atoms): 286 s on one H100.", "PBEsol relaxation and search for lower states of the perfect supercell, in the DFT code (180 atoms): 111 s on 8 vCPUs (AMD EPYC).", "PBEsol relaxation and search for lower states, in the DFT code (181 atoms): 195 s on 8 vCPUs (AMD EPYC 9755).", "PBEsol saddle search and search for lower states, in the DFT code (181 atoms): 1,798 s on 8 vCPUs (AMD EPYC 9755)."]}